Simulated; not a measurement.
{"formula": "Pd3Bi", "space_group": "Pmmn", "property": "optical response and colour of a metal", "method": {"name": "r²SCAN", "program": "dft", "known_error": "In our tests on 21 metals, its reflectance near 633 nm missed the measured one by 4 percentage points in the median, but by 19 to 28 in copper, TiN and AuAl₂, and in an earlier test by 38 in VN."}, "notes": ["The spectrum is that of independent particles, without local fields or spin–orbit coupling. The free electrons' damping isn't calculated, but taken as 0.1 eV. The transitions between bands are smeared by 0.1 eV, and their lifetimes, which would smooth peaks and dips, are left out.", "A reflectance is a flat surface's at normal incidence, and the colour is that of its mirror reflection in daylight. They and ε are means over polarisations. The film is free-standing and has that mean ε, and the sunlight is AM1.5G. The sphere is far smaller than the wavelength, and a value for a range is a mean over photon energy.", "The lowest plasmon is taken as the first energy at which ε₁ rises through zero with an ε₂ under 2, or under 5 if that zero is sharp."], "structure": {"origin_choice": 2, "cell": {"a": 4.74, "b": 5.792, "c": 5.034}, "sites": [["Pd", "2a", 0.25, 0.25, 0.1826], ["Pd", "4e", 0.25, 0.0005, 0.6719], ["Bi", "2b", 0.25, 0.75, 0.1805]], "relaxed_in": "r²SCAN", "starting_structure": "a calculated one from the Open Quantum Materials Database"}, "values": {"unscreened_plasma_energy_of_free_electrons_eV": 4.71, "least_unscreened_plasma_energy_over_polarisations_eV": 3.71, "polarisation_of_plasmon_and_onset": "along a", "lowest_plasmon_eV": null, "interband_onset_eV": null, "reflectance_percent": {"450 nm": 53, "550 nm": 58, "633 nm": 61, "650 nm": 60}, "permittivity_at_633_nm": {"ε1": -6.0, "ε2": 22}, "interband_ε2": {"0.5 eV": 58, "0.75 eV": 51, "1 eV": 46, "1.25 eV": 35, "1.5 eV": 23, "2 eV": 21, "3 eV": 13, "5 eV": 6.5}, "plasmonic_quality_−ε1/ε2_at_633_nm": 0.27, "colour_CIELAB": {"L*": 81, "a*": 1, "b*": 5, "C*": 5}, "sunlight_absorbed_by_an_opaque_piece_percent": 37, "daylight_through_a_10_nm_film_percent": 24, "width_of_hyperbolic_range_eV": 0.0, "absorption_of_a_small_sphere_in_water_um2_per_um3": {"400 to 700 nm": 17, "700 to 1350 nm": 4.8}, "mean_interband_ε2_from_800_to_2500_nm": 42}, "ground_state": {"method": "r²SCAN", "program": "dft", "energy_above_hull_meV_per_atom": 0, "magnetic_order": "none"}, "notes_on_the_results": {"notes": ["The free electrons' plasma energy is 4.71 eV (5.4 along a, 3.7 along b and 4.8 along c). The plasmon is given for light polarised along a, where the crystal conducts best. That polarisation's ε₁ first rises through zero at 7.18 eV, but with an ε₂ of 4.0 that is too damped to count as a plasmon. With such a loss a zero counts only if its width is under a fifth of its energy, and this one's width is 5.12 eV. That polarisation has no plasmon up to 24 eV.", "For light polarised along a, the ε₂ of the transitions between bands is already over 1 at 0.3 eV, the lowest energy that is looked at, so no onset is given.", "At 633 nm, depending on the polarisation, it reflects 58% along a, 65% along b and 59% along c, a contrast of 7 points.", "The absorption of a small sphere of it in water has no strong, clear peak between 0.5 and 5 eV, but rises to 74 μm² per μm³ by 5 eV. The sphere's plasmon needs ε₁ near −3.5 and a small ε₂.", "From 7.19 eV to 7.55 eV, ε₁ is negative for one polarisation and positive for another, and that is the widest of several such stretches. But to count as hyperbolic it has to be larger in size than ε₂ in both, and no such range is 0.05 eV wide. Within that stretch it comes nearest at 7.36 eV, where ε is 0.15 + 4.2i along a, −0.27 + 4.7i along b and −0.24 + 4.2i along c."]}, "run_times": {"this_property": ["r²SCAN single point with independent-particle optics (8 atoms, 420 k-points, 210-point k-mesh for the optics, 144 bands, k·p interpolation between the k-points): 1.8 min on 4 vCPUs (AMD EPYC)."]}}